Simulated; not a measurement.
{"step": "Ga• + H₂O → Ga–OH + H", "site": "a dangling bond on Ga, backed by three N", "place": "0.7 Å into the GaN from interface 1, the Ga face, (0001), of GaN under HfO₂", "stack": "HfO₂ on GaN(0001)", "series": ["a molecule that passivates one dangling bond and frees an H atom (at H165, a dangling bond on Ga, backed by three N) in a stack of HfO₂ on GaN(0001), by the molecule"], "model": "The clean cell has 263 atoms and is 11.5 × 11.5 Å in the plane. It repeats 13 Å of GaN and 10 Å of amorphous HfO₂, with no vacuum. The cell is a periodic stack of 13 Å of GaN(0001), at its own r²SCAN lattice in the plane, and 10 Å of amorphous HfO₂, of about 9.7 g/cm³. The channel's two faces have 14 Ga–O, 12 N–Hf, 3 N–H and 1 Ga–H bonds. The film has just enough oxygen to close every shell. The learned potentials NEP89 and PET-MAD melted the film and cooled it over about 110 ps, with restraints that kept the faces' chosen bonds, the layers and a small dipole, and kept it from crystallising. It was chosen from several such quenches for a clean gap and a weak field in the channel, in r²SCAN. r²SCAN made and undid 12 defects in it, to let it settle, and relaxed its atoms and its period. A real interface has many local structures, and this is only one model.", "method": "Plane-wave PAW DFT in our DFT code, with waves that fade out about a cutoff of 510 eV and end at 561, the one k-point (¼, ¼, ¼) and 0.01 eV of Gaussian smearing. A model of springs sketched routes for this step, with its possible partners and the sides from which they meet. A learned potential followed those, and proposed 4 routes. The meta-GGA r²SCAN took a single point at each one's top, and relaxed the ends of the lowest 3, with all atoms free in a fixed lattice. It ran a climbing-image nudged elastic band of five inner images on 1 of them. The screened hybrid HSE06 then relaxed that route's ends and band again. The values in the double range-separated hybrid HISS and the long-range corrected hybrid LC-ωPBE are single points on HSE06's structures. The values in r²SCAN+rVV10 and the GGA RPBE are single points on r²SCAN's structures. The periodic images of each stage's fitted dipole are removed by this study's own model of layered dielectrics. Every functional's start, top and end were solved with a search for lower electronic states. This is one step at one site of one model, and another mechanism can be lower. The energies have no vibrations, tunnelling or temperature.", "known_errors": "Against 10 measured activation energies of H₂'s reaction with dangling bonds and of the H's loss, with zero-point terms, HSE06 was 0.35 eV off on average (16% of their size). That missed our marks, but beat predicting no change between like cases. The others' mean misses were: HISS 0.36 eV (17%), r²SCAN 0.39 eV (18%). At the Si and Ge of a channel, its barriers counted from H₂ in the gas were on average 0.33 eV too low (21%), and its energies to free an H atom 0.48 eV too high (18%). Some of the measured barriers count from H₂ dissolved in the oxide, which could move that first error by 0.1 eV (6%) either way. Those are all in Si, SiGe, SiC or SiO₂, and no other material's, passivant's or step's energy was checked. In 162 cases drawn at random, a wider search from another seed found a top over 0.1 eV lower in r²SCAN for 11, by up to 1.05 eV (65% of its barrier). In 124 cases, VASP's r²SCAN barrier on the same structures differed by 0.01 eV on average (0.9%). A site alone was relaxed once from the clean stack's structure, with no search for lower forms. ", "notes": ["In HSE06 and r²SCAN the end reacted as it relaxed, so it was relaxed again with O264–H266 held apart, at about a learned potential's distance. It is no minimum, and energies that count from it depend on that distance.", "In HSE06 and r²SCAN the H that is given off ends bonded to Hf172, and not as a free atom.", "In HSE06 and r²SCAN the program warned that the band's barrier is doubtful.", "In HSE06 and r²SCAN no point of the path is higher than its end, which stands for the top.", "In HSE06 the path from the end has to climb at least 0.37 eV out of a well past the top, which is more than its barrier. So no rate is given that way.", "In HSE06 the path passes a well of at least 0.37 eV, so it is more than one step, and only one of its tops was climbed.", "In HSE06 the path dips at least 0.33 eV under its start on that side of the top, so the barrier from that dip is higher.", "In r²SCAN the path dips at least 0.11 eV under its start on that side of the top, so the barrier from that dip is higher.", "In r²SCAN another route's start, with the reactants placed otherwise, lies 0.11 eV under this one's, so the barrier from there is that much higher.", "The two paths differ in whether Hf226–O233 and Hf226–O262 change, so some of the functionals' spread may come from that.", "In HSE06, HISS, r²SCAN, r²SCAN+rVV10 and RPBE the start has an electron in the stack's own bands, or on atoms further from the site. Its energy then may depend on this thin cell, so no barrier or reaction energy uses it.", "In LC-ωPBE the start has spin or a change of bonds elsewhere in the stack. Its energy then depends on this thin cell, so no barrier or reaction energy uses it."], "conventions": "The reaction energy is the end's less the start's. Each is this route's own local minimum, with the reactants or the products side by side, and their lowest form can lie well under it. Atoms keep their numbers in the clean stack, but for added ones and the site's own H, which follow those, and z runs across the layers. Each near atom is given in one periodic image, so a bond may cross the cell's edge. An IAO charge is an atom's charge in our DFT code's intrinsic atomic orbitals.", "bonds_in_HSE06": {"broken": ["Hf201–O210", "Hf226–O233", "O264–H266"], "formed": ["Hf172–H266", "Hf201–O264", "Hf226–O262"]}, "reverse_barrier_eV": {"HSE06": 0.0, "HISS": 0.0, "LC-ωPBE": 0.0, "r²SCAN": 0.0, "r²SCAN+rVV10": 0.0, "RPBE": 0.0}, "eV over the neutral dangling bond alone and H₂O in the gas": {"top": {"HSE06": 0.59, "HISS": 0.43, "LC-ωPBE": 0.36, "r²SCAN": 0.21, "r²SCAN+rVV10": -0.07, "RPBE": 1.16}, "end": {"HSE06": 0.59, "HISS": 0.43, "LC-ωPBE": 0.36, "r²SCAN": 0.21, "r²SCAN+rVV10": -0.07, "RPBE": 1.16}}, "paths": {"HSE06": {"distance_along_it_angstrom": [0.0, 0.86, 1.96, 2.64, 3.59, 4.45, 5.3], "uncorrected_energy_eV": [0.0, 0.04, -0.24, -0.33, -0.18, 0.51, 0.7], "lengths_angstrom": {"Hf172–H266": [3.36, 3.23, 2.78, 2.58, 2.83, 2.63, 2.18], "Hf201–O210": [2.5, 2.66, 2.77, 2.84, 2.78, 2.76, 2.94], "Hf201–O264": [3.27, 3.11, 3.23, 3.31, 3.14, 3.09, 2.62], "Hf226–O233": [2.73, 2.72, 2.69, 2.92, 3.06, 3.07, 3.19], "Hf226–O262": [3.01, 2.97, 2.96, 2.86, 2.8, 2.76, 2.71], "O264–H266": [1.0, 0.98, 1.02, 1.3, 0.99, 1.04, 1.75]}}, "r²SCAN": {"distance_along_it_angstrom": [0.0, 0.74, 1.41, 2.18, 2.95, 3.78, 4.24], "uncorrected_energy_eV": [0.0, 0.04, 0.03, -0.11, 0.0, 0.66, 0.71], "lengths_angstrom": {"Hf172–H266": [3.36, 3.28, 2.95, 2.71, 2.83, 2.33, 2.17], "Hf201–O210": [2.47, 2.6, 2.68, 2.71, 2.72, 2.81, 2.9], "Hf201–O264": [3.28, 3.11, 3.1, 3.3, 3.11, 2.98, 2.67], "O264–H266": [1.01, 0.99, 0.98, 1.05, 0.98, 1.32, 1.75]}}}, "hydrogen's_vibrations_in_r²SCAN": {"moving_atoms_with_all_others_held": ["H266"], "harmonic_modes_per_cm": {"start": [901, 1304, 2763], "top": [460, 631, 960], "end": [460, 631, 960]}, "zero_point_energy_to_add_eV": {"barrier": {"H": -0.181, "D": -0.128}, "reverse_barrier": {"H": 0.0, "D": 0.0}, "reaction_energy": {"H": -0.181, "D": -0.128}}}, "electrons_in_HSE06": {"gap of GaN, eV": 3.21, "start": {"iao_charges": {"O264": -0.64, "H265": 0.42, "H266": 0.39, "Ga150": 0.93}, "hirshfeld_spins": {"Ga149": 0.02, "Ga138": 0.02, "Hf204": 0.01, "N133": 0.01}}, "top": {"iao_charges": {"O264": -0.72, "H265": 0.39, "H266": 0.03, "Ga150": 0.94}, "hirshfeld_spins": {"H266": 0.42, "Hf172": 0.17, "O264": 0.14, "O164": 0.09}, "localised orbitals over the valence edge of GaN": [{"eV": 0.45, "spin": "up", "filling": 1.0, "largest_shares": {"H266": 0.4, "O264": 0.17, "O164": 0.15, "O180": 0.08}}, {"eV": 3.63, "spin": "down", "filling": 0.0, "largest_shares": {"H266": 0.45, "Hf172": 0.1, "O264": 0.09, "O164": 0.07}}]}, "end": {"iao_charges": {"O264": -0.72, "H265": 0.39, "H266": 0.03, "Ga150": 0.94}, "hirshfeld_spins": {"H266": 0.42, "Hf172": 0.17, "O264": 0.14, "O164": 0.09}, "localised orbitals over the valence edge of GaN": [{"eV": 0.45, "spin": "up", "filling": 1.0, "largest_shares": {"H266": 0.4, "O264": 0.17, "O164": 0.15, "O180": 0.08}}, {"eV": 3.63, "spin": "down", "filling": 0.0, "largest_shares": {"H266": 0.45, "Hf172": 0.1, "O264": 0.09, "O164": 0.07}}]}}, "ends_in_HSE06": {"start": [{"atom": "O264", "bonds_angstrom": {"H265": 0.968, "H266": 1.002, "Ga150": 1.985}, "bond_angles_degrees": [109.3, 118.7, 124.4]}, {"atom": "H265", "bonds_angstrom": {"O264": 0.968}}, {"atom": "H266", "bonds_angstrom": {"O264": 1.002}}, {"atom": "Ga150", "bonds_angstrom": {"N134": 1.911, "N132": 1.912, "N135": 1.921, "O264": 1.985}, "bond_angles_degrees": [102.8, 105.5, 107.4, 112.6, 113.5, 114.0]}], "end": [{"atom": "O264", "bonds_angstrom": {"H265": 0.967, "Ga150": 1.901, "Hf201": 2.615}, "bond_angles_degrees": [98.8, 108.6, 132.9]}, {"atom": "H265", "bonds_angstrom": {"O264": 0.967}}, {"atom": "H266", "bonds_angstrom": {"Hf172": 2.179}}, {"atom": "Ga150", "bonds_angstrom": {"O264": 1.901, "N132": 1.932, "N134": 1.947, "N135": 1.951}, "bond_angles_degrees": [99.7, 107.6, 108.6, 109.2, 112.2, 119.3]}]}, "near_atoms_in_HSE06_angstrom": {"start": {"H266": [-0.69, 0.83, -0.36], "O264": [0.08, 1.07, -0.95], "H265": [0.61, 1.76, -0.52], "Hf172": [0.59, -1.99, 0.97], "O164": [0.37, -1.93, -0.96], "O180": [0.84, -0.22, 2.18], "O259": [-1.87, 0.83, 0.81], "O232": [-1.41, -1.83, 1.52], "Hf187": [-0.99, 0.69, 2.6], "O161": [-2.43, -1.22, -1.07], "Ga150": [0.02, 1.01, -2.94], "O175": [-0.27, 2.58, 1.8], "Hf201": [-2.0, 2.99, 0.69], "O154": [3.25, 0.49, -1.06], "O198": [2.46, 1.99, 1.72], "N134": [1.34, -0.27, -3.45], "O162": [-3.25, 1.8, -0.88], "N132": [-1.76, 0.54, -3.44], "O151": [2.45, 3.38, -0.91], "O159": [-1.01, 3.92, -0.91], "N135": [0.51, 2.8, -3.43], "O210": [-2.59, 2.08, 2.94], "Ga136": [2.29, 3.31, -2.8], "Ga144": [-0.88, 4.01, -2.86], "Ga119": [1.35, -0.27, -5.44], "Ga117": [-1.75, 0.53, -5.44], "Ga120": [0.49, 2.81, -5.43], "N105": [0.03, 1.02, -6.06], "O262": [-4.39, 1.66, 4.74], "Hf226": [-4.96, 4.5, 5.57], "O233": [4.75, -5.39, 5.26]}, "top, those over 0.1 Å from the start": {"H266": [0.0, 0.0, 0.0], "O264": [-0.16, 1.45, -0.97], "H265": [0.65, 1.88, -0.68], "Hf172": [0.56, -1.89, 0.94], "O180": [0.85, -0.21, 2.3], "O259": [-2.15, 0.84, 0.99], "Ga150": [0.0, 1.07, -2.83], "Hf201": [-1.89, 2.82, 0.42], "O162": [-3.18, 1.75, -0.96], "O159": [-1.02, 4.04, -1.02], "O210": [-2.59, 1.97, 3.15], "O262": [-4.43, 1.78, 4.82], "Hf226": [-4.92, 4.34, 5.55], "O233": [4.61, -5.04, 5.36]}, "end, those over 0.1 Å from the start": {"H266": [0.0, 0.0, 0.0], "O264": [-0.16, 1.45, -0.97], "H265": [0.65, 1.88, -0.68], "Hf172": [0.56, -1.89, 0.94], "O180": [0.85, -0.21, 2.3], "O259": [-2.15, 0.84, 0.99], "Ga150": [0.0, 1.07, -2.83], "Hf201": [-1.89, 2.82, 0.42], "O162": [-3.18, 1.75, -0.96], "O159": [-1.02, 4.04, -1.02], "O210": [-2.59, 1.97, 3.15], "O262": [-4.43, 1.78, 4.82], "Hf226": [-4.92, 4.34, 5.55], "O233": [4.61, -5.04, 5.36]}}, "run_times": ["r²SCAN relaxation in our DFT code (263 atoms): 176 s on 16 vCPUs (AMD EPYC).", "r²SCAN single point with a search for lower states in our DFT code, 3 runs (263 to 265 atoms): 177 to 192 s each on 32 vCPUs (AMD EPYC).", "sketches of the reaction's routes from a model of springs, 2 runs: 4 to 6 s each on 2 vCPUs (AMD EPYC).", "searches for saddles and their ends with a learned potential, and not DFT, 2 runs (265 atoms): 81 to 92 s each on one shared H100.", "r²SCAN single point in our DFT code, 11 runs (265 atoms): 129 to 789 s each on 16 vCPUs (AMD EPYC, Intel Xeon).", "r²SCAN relaxation of a reaction's end in our DFT code, 24 runs (262 to 265 atoms): 326 to 2,520 s each on 16 vCPUs (AMD EPYC, AMD EPYC 9755, Intel Xeon, Intel Xeon 6975P-C).", "r²SCAN elastic band in our DFT code, 2 runs (265 atoms): 1,978 to 5,439 s each on 32 vCPUs (AMD EPYC).", "r²SCAN single point with a search for lower states in our DFT code (262 atoms): 17 s on one H100.", "HSE06 relaxation in our DFT code (263 atoms): 33 s on one H200.", "HSE06 single point with a search for lower states in our DFT code, 3 runs (262 to 265 atoms): 1,140 to 1,923 s each on 32 vCPUs (AMD EPYC, Intel Xeon).", "HSE06 relaxation of a reaction's end in our DFT code, 3 runs (265 atoms): 1,319 to 2,375 s each on 32 vCPUs (AMD EPYC, Intel Xeon).", "HSE06 elastic band in our DFT code (265 atoms): 461 s on one H100.", "HSE06 single point with a search for lower states in our DFT code (265 atoms): 57 s on one H100.", "HSE06 relaxation of a reaction's end in our DFT code (262 atoms): 27 s on one H100.", "HISS single point with a search for lower states in our DFT code, 2 runs (265 atoms): 69 to 71 s each on one H100.", "HISS single point with a search for lower states in our DFT code, 2 runs (262 to 263 atoms): 1,233 to 1,463 s each on 32 vCPUs (AMD EPYC).", "RPBE single point with a search for lower states in our DFT code, 3 runs (262 to 265 atoms): 159 to 403 s each on 32 vCPUs (AMD EPYC).", "RPBE single point with a search for lower states in our DFT code (263 atoms): 13 s on one H100.", "r²SCAN+rVV10 single point with a search for lower states in our DFT code, 2 runs (265 atoms): 185 to 215 s each on 32 vCPUs (AMD EPYC).", "r²SCAN+rVV10 single point with a search for lower states in our DFT code, 2 runs (262 to 263 atoms): 14 to 17 s each on one H100.", "LC-ωPBE single point with a search for lower states in our DFT code, 2 runs (265 atoms): 93 to 291 s each on one H100.", "LC-ωPBE single point with a search for lower states in our DFT code, 2 runs (262 to 263 atoms): 3,690 to 4,682 s each on 32 vCPUs (AMD EPYC, Intel Xeon).", "r²SCAN displacements of hydrogen in our DFT code, 2 runs (265 atoms): 461 to 704 s each on 16 vCPUs (AMD EPYC).", "search of the reaction's routes with the learned potential PET-MAD (265 atoms): 1,411 s on 16 vCPUs (AMD EPYC)."]}